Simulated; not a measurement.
{"formula": "Ca2GeSe4", "space_group": "P2_1", "property": "relaxed structure and formation energy", "method": {"name": "r²SCAN+rVV10", "program": "dft"}, "notes": ["A learned potential took the relaxation's first steps, and DFT finished it. No distortion of lower symmetry was looked for, except any that an order of spins or orbitals brings, so the crystal may be unstable against one.", "The hull is built from a list of measured and predicted phases of these elements, in the same method. Most of those were relaxed by a learned potential and then loosely by DFT, which in a few left the potential's cell as it was.", "A label such as Ca1 counts that element's sites, in the structure's order.", "The formation energy is relative to fcc Ca, diamond Ge and trigonal Se.", "The gap in r²SCAN+rVV10 is typically 20 to 30% too narrow, by our tests."], "structure": {"cell": {"a": 6.794, "b": 7.039, "c": 7.92, "beta": 107.35}, "sites": [["Ca", "2a", 0.2267, 0, 0.0559], ["Ca", "2a", 0.2432, 0.0226, 0.5604], ["Ge", "2a", 0.2372, 0.4642, 0.8097], ["Se", "2a", 0.0229, 0.7289, 0.2616], ["Se", "2a", 0.0268, 0.7361, 0.7545], ["Se", "2a", 0.4335, 0.3992, 0.1012], ["Se", "2a", 0.4346, 0.4162, 0.6151]], "relaxed_in": "r²SCAN+rVV10", "before_relaxation": {"source": "a calculated one from the Open Quantum Materials Database", "space_group": "P2_1", "cell": {"a": 6.884, "b": 7.118, "c": 8.029, "beta": 107.32}, "sites": [["Ca", "2a", 0.2269, 0, 0.0556], ["Ca", "2a", 0.2418, 0.0259, 0.5608], ["Ge", "2a", 0.2392, 0.4644, 0.8107], ["Se", "2a", 0.0225, 0.7296, 0.2614], ["Se", "2a", 0.0277, 0.7371, 0.7547], ["Se", "2a", 0.4363, 0.3945, 0.101], ["Se", "2a", 0.4391, 0.4121, 0.618]]}}, "values": {"formation_energy_eV_per_atom": -1.407, "energy_above_hull_meV_per_atom": 58, "cohesive_energy_eV_per_atom": 4.16, "band_gap_eV": 1.88, "gap_is_direct": true, "least_direct_gap_eV": 1.88, "density_g_per_cm3": 4.31, "volume_Å3_per_atom": 25.82, "magnetic_order": "none", "dimensions_of_bonding": 3, "is_polar": true, "nearest_neighbours_Å": {"Ge–Se": 2.34, "Ca–Se": 2.98}, "neighbours": {"Ca1 and Ca2": "7 Se at 2.98 to 3.16 Å", "Ge": "4 Se (1 at 2.34, 2 at 2.35 and 1 at 2.36 Å) [GeSe₄ tetrahedron, angles 99 to 119°]", "Se1 and Se2": "1 Ge at 2.35 to 2.36 Å and 4 Ca at 2.98 to 3.16 Å", "Se3 and Se4": "1 Ge at 2.34 to 2.35 Å and 3 Ca at 2.98 to 3.11 Å"}, "shortest_distances_of_other_pairs_Å": {"Ca–Ge": 3.49, "Ca–Ca": 3.96}, "lowest_mixture_of_other_formulas": [{"formula": "CaSe", "space_group": "Fm-3m", "share_of_atoms": 0.571, "formation_energy_eV_per_atom": -2.337, "structure_is_from": "the Materials Project"}, {"formula": "GeSe2", "space_group": "I-42d", "share_of_atoms": 0.429, "formation_energy_eV_per_atom": -0.301, "structure_is_from": "the Materials Project"}], "energy_above_that_mixture_meV_per_atom": 58}, "notes_on_the_results": {"notes": ["Through its 7 Se, Ca1 shares faces with 2 Ca, edges with 2 Ca and 3 Ge, and corners with 8 Ca and 1 Ge. Through its 7 Se, Ca2 shares faces with 2 Ca, edges with 2 Ca and 2 Ge, and corners with 8 Ca and 3 Ge. Through its 4 Se, Ge shares edges with 5 Ca, and corners with 4 Ca.", "Another structure of this formula, one built by analogy with a form of Ca₂SiSe₄, in space group Pnma, lies 38 meV per atom below the crystal. That structure has a formation energy of −1.445 eV per atom and 28.6 Å³ per atom, and is listed with 28 atoms in its primitive cell. On its own mesh of k-points, that structure's gap is 2.2 eV in r²SCAN+rVV10.", "No moments survive from a start with parallel spins.", "The band gap is direct, at Γ. The valence bands are as high at a point near k = (0.25, 0, 0.08), to within 0.01 eV. Here k is in the reciprocal axes of the conventional cell."], "on_the_method": {"known_error": "On compounds with a large volume per atom in our tests, it missed measured formation enthalpies by 0.06 eV per atom and volumes by 1.7% on average. Its competing phases and elements may have used any of our builds. Put on one zero, their energies agreed within 0.13 meV per atom in nine of ten, but about one magnetic run in fifty ended in another state."}}, "run_times": {"relaxation_and_ground_state": ["The learned potential PET-MAD, first guess at the structure, which DFT may not use (14 atoms): 11 s on 4 vCPUs (AMD EPYC).", "r²SCAN+rVV10 single point (14 atoms, 24 k-points, spin-polarised): 24 s on 4 vCPUs (AMD EPYC).", "r²SCAN+rVV10 single point (14 atoms, 120 k-points): 15 s on 16 vCPUs (AMD EPYC).", "r²SCAN+rVV10 relaxation (14 atoms, 24 k-points, 6 steps): 12 s on 16 vCPUs (AMD EPYC).", "r²SCAN+rVV10 single point with band energies (14 atoms, 24 k-points, bands at 84 k-points): 19 s on 16 vCPUs (AMD EPYC).", "r²SCAN+rVV10 single point with band energies, 2 runs (14 atoms, 24 k-points): 27 s (bands at 15 k-points) and 30 s (bands at 20 k-points) on 4 vCPUs (Intel Xeon).", "Together these used 18 vCPU-minutes."]}}